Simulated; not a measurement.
{"formula": "La3MoO7", "space_group": "Pmn2_1", "property": "a calculation that gave no result", "of": {"calculation": "a core-hole calculation", "settings": {"element": "La", "functional": "r2scan+u"}}, "method": {"name": "a core-hole calculation in r²SCAN+U, for the crystal as relaxed in r²SCAN+U (U = 2.7 eV on Mo)", "program": "dft"}, "notes": ["The remaining notes are on the crystal's structure and ground state.", "The gap in r²SCAN+U may be too narrow, but a U on Mo or W can also open a gap in a crystal that is really a metal.", "r²SCAN+U can choose the wrong magnetic order, or give one to a crystal that really has none.", "A U can give moments to a compound with one d electron that really has none, as it does the metal SrVO₃, and VO₂, whose ions really pair.", "With a U, an order of the d orbitals can distort a crystal far more than it really does."], "caution": "The crystal's structure or ground state is in some doubt; see the notes after the results.", "structure": {"cell": {"a": 11.149, "b": 7.716, "c": 7.625}, "sites": [["La", "2a", 0, 0.2414, 0], ["La", "2a", 0, 0.7419, 0.0624], ["La", "4b", 0.2216, 0.499, 0.73], ["La", "4b", 0.2244, 0.9982, 0.3407], ["Mo", "2a", 0, 0.2534, 0.5319], ["Mo", "2a", 0, 0.7527, 0.5366], ["O", "2a", 0, 0.0043, 0.4631], ["O", "2a", 0, 0.5037, 0.6081], ["O", "4b", 0.12, 0.7139, 0.344], ["O", "4b", 0.1214, 0.2148, 0.7324], ["O", "4b", 0.1259, 0.7906, 0.7065], ["O", "4b", 0.1311, 0.4956, 0.0109], ["O", "4b", 0.1316, 0.9974, 0.0641], ["O", "4b", 0.1336, 0.2922, 0.3842]], "relaxed_in": "r²SCAN+U (U = 2.7 eV on Mo)", "starting_structure": "a calculated one from the Materials Project"}, "ground_state": {"method": "r²SCAN+U", "program": "dft", "energy_above_hull_meV_per_atom": 6, "magnetic_order": "ferromagnetic", "kind_of_order_is_decided_in_this_method": false}, "notes_on_the_results": {"notes": ["The electrons did not reach self-consistency.", "The remaining notes are on the crystal's structure and ground state.", "The crystal's relaxation began in space group Pnma with 44 atoms in the primitive cell, and didn't keep that symmetry.", "The crystal lies 6 meV per atom above another structure of this formula, one from the Materials Project in space group P2_12_12_1.", "The magnetic order is undecided, since the lowest states are too close to rank with confidence.", "The gap depends on the order: in r²SCAN+U and on the same k-points, another state, with opposed spins and no net moment, has a gap that is 0.10 eV wider."]}, "run_times": {"this_calculation": ["r²SCAN+U single point (44 atoms, 16 k-points, spin-polarised): 43 s on 16 vCPUs (AMD EPYC).", "PBEsol+U DFPT permittivity and Born charges with their ground state (44 atoms, 36 k-points, 144-point k-mesh for the field's response in a reduced basis, spin-polarised): 15 min on 32 vCPUs (AMD EPYC).", "pydefect, image-charge correction: 2 s on 4 vCPUs (AMD EPYC).", "r²SCAN+U ΔSCF core-level binding energy from a ground state and a core-hole run, with its SCF unconverged (88 atoms, 8 k-points, spin-polarised): 18 min on 16 vCPUs (AMD EPYC).", "Together these used 13 vCPU-hours."]}}